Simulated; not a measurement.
{"formula": "LiGaTe2", "space_group": "I-42d", "property": "the band gap as a Kohn–Sham gap plus an explicit derivative discontinuity", "method": {"name": "the GLLB-SC potential, starting from the crystal as relaxed in r²SCAN+rVV10", "program": "GPAW 26.7.0", "run_in": "GLLB-SC", "in_general": "Kuisma and colleagues' potential (2010) models exact exchange, and jumps when an electron is added. It runs self-consistently on the ground state's structure, in any antiferromagnetic order, without spin–orbit coupling. Against measured gaps (Tran and Blaha's list, 2017), at measured cells, ours err by 0.35 eV without bias for 29 common s–p semiconductors. They average 0.8 eV too high for 19 wide-gap insulators, and 0.9 too low for four copper(I) compounds. GPAW gives the levels and the discontinuity, and our own scripts find the band edges. Any check in JDFTx uses pseudopotentials from an atomic solver of our own, since it can't read GPAW's files."}, "values": {"band_gap_in_GLLB-SC_in_eV": 2.77, "excess_of_the_least_direct_gap_over_the_band_gap_in_GLLB-SC_in_eV": 0.16}, "structure": {"cell": {"a": 6.335, "c": 11.754}, "sites": [["Li", "4a", 0, 0, 0], ["Ga", "4b", 0, 0, 0.5], ["Te", "8d", 0.2654, 0.25, 0.125]], "relaxed_in": "r²SCAN+rVV10", "starting_structure": "a calculated one from the Materials Project"}, "notes_on_the_results": {"notes": ["Band gap in GLLB-SC, by GPAW, on the structure that r²SCAN+rVV10 gave: 2.77 eV, indirect, from Γ to a point near k = (0, 0, 0.94). The least direct gap is 2.94 eV, at Γ. Here k is in the reciprocal axes of the conventional cell.", "The Kohn–Sham levels lie 1.94 eV apart, and the derivative discontinuity raises the empty ones by 0.84 eV.", "Band gap in r²SCAN+rVV10 itself, by our DFT code in the ground state: 2.02 eV, indirect, from Γ to the zone-boundary point k = (0, 0, 1)."]}, "run_times": {"this_calculation": ["GPAW, GLLB-SC ground state and band-edge search (8 atoms, 36 k-points): 84 s on 16 vCPUs (AMD EPYC)."]}}